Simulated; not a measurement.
{"formula": "NaBaEuSi3O9", "space_group": "P2_12_12_1", "property": "Mössbauer parameters", "of": {"nucleus": "151Eu"}, "method": {"name": "r²SCAN", "program": "dft", "known_error": "In our tests its isomer shifts missed 26 measured ones by 1.3 mm/s on average, of a range of 14."}, "notes": ["The parameters are for atoms at rest. Velocities are for the γ ray of 21.54 keV. The coupling is eQVzz, for the ground level's tabulated quadrupole moment Q of +903 mb (Stone, IAEA, INDC(NDS)-0833, 2021).", "The isomer shift is against EuF₃, from the density at the nucleus by a straight line that is fitted to the measured shifts of 26 sites. It spreads the shifts of Eu(II) about half as widely again as they are measured. For Eu(III) it has held only in oxides and a fluoride. Beside Cl and Br, r²SCAN left that ion partly divalent, and its shift 4 mm/s too low. We haven't compared this nucleus's calculated couplings with measured ones.", "Spin–orbit coupling is left out, which can move the gradients at and beside Eu. In our tests it moved some heavy elements' by next to nothing, and Bi's in Bi₂Se₃ by over half.", "The gradients are those of the magnetic state, whose order, uneven filling of the orbitals or slight distortion can give a site a gradient or an asymmetry that the structure's symmetry forbids.", "The line was fitted to shifts from −13.6 to +0.8 mm/s, so one outside that range may be further off.", "The remaining notes are on the crystal's structure and ground state.", "r²SCAN puts Eu's filled 4f levels too high, which narrows the gap of a compound of divalent Eu or closes it, and its volume can be 5% too small. It also binds trivalent Eu too weakly, by about 0.6 eV for each Eu atom beyond its usual error, in our test against measurement.", "Beside the open 4f shell of trivalent Ce, Eu or Yb, the gap in r²SCAN usually opens at the 4f levels, and was 4 to 8 times too narrow in our tests on five oxides.", "r²SCAN can choose the wrong magnetic order, or give one to a crystal that really has none."], "caution": "The crystal's structure or ground state is in some doubt; see the notes after the results.", "structure": {"cell": {"a": 5.662, "b": 11.47, "c": 12.515}, "sites": [["Na", "4a", 0.0684, 0.2146, 0.1072], ["Ba", "4a", 0.1028, 0.8832, 0.0811], ["Eu", "4a", 0.1147, 0.5301, 0.1388], ["Si", "4a", 0.0963, 0.1506, 0.8588], ["Si", "4a", 0.1025, 0.8022, 0.812], ["Si", "4a", 0.1018, 0.412, 0.8776], ["O", "4a", 0.0129, 0.5039, 0.964], ["O", "4a", 0.0347, 0.5571, 0.5679], ["O", "4a", 0.0878, 0.6786, 0.7424], ["O", "4a", 0.1051, 0.9024, 0.7158], ["O", "4a", 0.1099, 0.2768, 0.9275], ["O", "4a", 0.1285, 0.3126, 0.6143], ["O", "4a", 0.1399, 0.8771, 0.3184], ["O", "4a", 0.1488, 0.5609, 0.3216], ["O", "4a", 0.156, 0.1859, 0.377]], "relaxed_in": "r²SCAN", "starting_structure": "a measured one from the Crystallography Open Database"}, "values": {"sites": {"Eu": {"isomer_shift_mm_per_s": 1.9, "quadrupole_coupling_mm_per_s": null}}}, "ground_state": {"method": "r²SCAN", "program": "dft", "energy_above_hull_meV_per_atom": 0, "magnetic_order": "ferromagnetic", "kind_of_order_is_decided_in_this_method": false}, "notes_on_the_results": {"notes": ["At Eu the calculation gives a quadrupole coupling eQVzz of +12.47 mm/s, from Vzz = +9.92 at 66° to its shortest bond (to O) and η = 0.42, with Vzz in 10²¹ V/m².", "No quadrupole coupling is given as a value, since the f shell isn't half full, and this calculation can't be relied on for which of its orbitals are filled.", "No hyperfine field is given, since in our tests at Eu and Gd its contact part was 3 to 8 times the whole measured field.", "The remaining notes are on the crystal's structure and ground state.", "Its Eu has a moment of about 6 μB, which marks it as trivalent, or nearly so. The real trivalent ion has no moment in its ground state, since its orbital moment, which is left out here, cancels its spin. r²SCAN also puts its one empty majority-spin 4f level at or just above the Fermi level, which closes any real gap or makes it far too narrow.", "The magnetic order is undecided, since the lowest states are too close to rank with confidence."]}, "run_times": {"this_property": ["r²SCAN single point with electric field gradients (60 atoms, 60 k-points, spin-polarised): 4.0 min on 16 vCPUs (AMD EPYC)."]}}